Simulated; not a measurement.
{"title": "First ligand exchange, on GaN(0001), with OH on three in four of the top Ga atoms and H₂O on the rest: Ti(NMe₂)₄ binds at O–H and loses NMe₂ as HNMe₂", "sort": "first ligand exchange", "process": "Steps of this sort occur in a precursor's half-cycle of atomic layer deposition. These molecules and this surface are one of many combinations that were calculated for comparison, and need not be a working process.", "equation": "O–H* + Ti(NMe₂)₄ → O–Ti(NMe₂)₃* + HNMe₂", "notation": "A star marks what is bound to the surface. NMe₂ is dimethylamido.", "surface": "GaN(0001), with OH on three in four of the top Ga atoms and H₂O on the rest", "molecules": ["Ti(NMe₂)₄, tetrakis(dimethylamido)titanium (TDMAT)", "HNMe₂, dimethylamine"], "series": [{"series": "on several surfaces: Ti(NMe₂)₄ binds at X–H and loses NMe₂ as HNMe₂", "what_changes": "the surface", "here": "GaN(0001), with OH on three in four of the top Ga atoms and H₂O on the rest"}, {"series": "on GaN(0001), with OH on three in four of the top Ga atoms and H₂O on the rest: M(NMe₂)₄ binds at O–H and loses NMe₂ as HNMe₂", "what_changes": "the central atom M", "here": "Ti"}, {"series": "on GaN(0001), with OH on three in four of the top Ga atoms and H₂O on the rest: TiL₄ binds at O–H and loses L as HL", "what_changes": "the ligand L", "here": "NMe₂"}], "method": {"slab": "The slab was cut from the bulk crystal, with 4 bilayers, and H on three in four of the back's N atoms, which fills its bands. The lowest 2 bilayers and those H are held. The top's arrangement is the lowest in DFT of several that annealing with the learned potential PET-MAD-S proposed. The cell has r²SCAN+rVV10's own lattice constants. The slab is undoped, so the field of the crystal's spontaneous polarisation isn't screened by carriers. For this record DFT relaxed all but the 57 held atoms of the slab's 132 (Ga₄₈N₄₈H₂₄O₁₂), in a periodic cell of 11.01 by 11.01 Å at 120° (1.05 nm²) that is 32.5 Å high.", "dft": "Plane-wave PAW DFT in our DFT code, with a cutoff of 540 eV (around which the plane waves fade out), a 2×2 mesh of k-points shifted from Γ by 0.5 and 0.5 of a step, Gaussian smearing of 0.01 eV and a dipole correction. Each gas is one molecule in a box, at the same cutoff. Structures were converged on r²SCAN+rVV10's own forces, to 0.03 eV/Å unless a doubt says otherwise, by our optimiser, in which a learned potential only chooses the next point. Each energy is then a single point with a search for lower electronic states, magnetic ones included. The values in HSE06-D3(BJ), rev-vdW-DF2, RPBE and ωB97M-V are such single points on r²SCAN+rVV10's structures, and not those methods' own minima or saddles. RPBE has no dispersion term, so can put a state that dispersion binds, as it does a large adsorbed molecule, far too high.", "search": "Paths were searched with the potential PET-MAD (PET-MAD-S 1.6, learned from r²SCAN without spin), with D3(BJ) added. From 32 choices of reacting atoms it relaxed 336 poses with the bonds half made, tried to climb from 48 of them to saddles, and drove the bonds from 30 other starts, and found 34 paths, repeats included. The choices were of these sorts: at an OH₂ bonded to one Ga, with that group's own hydrogen; at an OH bonded to one Ga, with that group's own hydrogen; at an OH₂ bonded to one Ga, with the proton of a neighbour, an OH bonded to one Ga; at an OH bonded to one Ga, with the proton of a neighbour, an OH bonded to one Ga; at an OH₂ bonded to one Ga, with the proton of a neighbour, an OH₂ bonded to one Ga; at an OH bonded to one Ga, with that group's own hydrogen, from a start that also touches an OH₂ bonded to one Ga; at an OH₂ bonded to one Ga, with that group's own hydrogen, from a start that also touches an OH bonded to one Ga. A second learned potential made 184 further searches for saddles and relaxed 200 poses of the adsorbed gas. The path that is given began as the second potential's proposal. 4 of the lowest paths were then tried in DFT. The record gives one that runs downhill from the gas if there is one, and otherwise the lowest, preferring those without side reactions. Each saddle has a negative curvature in DFT, and was followed down on both sides. A lower path, or another reaction altogether, may exist. Any barrier between the gas and the path's start wasn't searched for in DFT.", "zero_point_terms": "They are harmonic, from the vibrations of 15 atoms at and around the reacting bonds, with all the others held. Each is for r²SCAN+rVV10's own states, and needn't suit a method whose value is between others. None is given for a value whose free molecule isn't wholly among those atoms. ", "warnings": "The optimiser's points go through the program's interface for dynamics, which can warn of a trajectory's energy whenever the search jumps to an unrelated structure. A real change of electronic state at a given structure shows against its single point, and is then listed as a doubt."}, "known_errors": ["This sort of step missed our check against measurements. Against 4 measured apparent activation energies, of silanes with silica's OH and of water with Al–CH₃, with zero-point terms added, r²SCAN+rVV10 was off by 0.27 eV on average (31% of their mean size), and too low in 2. On the same structures the error was 0.26 eV (30%) in HSE06-D3(BJ), 0.28 eV (33%) in rev-vdW-DF2, 0.48 eV (56%) in RPBE. Of 5 differences over 0.3 eV between those cases, r²SCAN+rVV10 had the right sign in 3, and was off by 0.45 eV (55%) on average. One reference was measured in supercritical CO₂, and one is our slope through two measured rates. No barrier of a metal precursor, or on a nitride, was checked. As a rough test of energies, one molecule's ligand exchanges in r²SCAN+rVV10 released this share of a whole cycle's measured heat, which includes the film's condensation: 72% for Al₂O₃.", "In 97 random steps of this kind, searched with one potential, a second search with twice the tries found a path more than 0.1 eV lower, or one with no barrier, in 16, where barriers averaged 0.9 eV. Three slower ones hadn't ended, and neither search can find a mechanism that wasn't among its routes.", "On our structures, mostly of non-metals, VASP's single points repeated 133 of r²SCAN+rVV10's barriers to 0.008 eV on average (1% of their mean size), and 159 reaction energies to 0.012 eV (1%). A finer k-mesh moved such values by under 0.01 eV on average (under 1%), and by 0.17 eV at most.", "Energies are electronic ones, extrapolated to no smearing, with no zero-point, thermal or entropy terms and no spin–orbit coupling. They hold for this slab and coverage, and the slab's size wasn't varied for this case."], "doubts": ["Some of these results are doubtful; see the notes after them."], "reacting_bonds": {"site_and_mechanism": "at an OH₂ bonded to one Ga, with the proton of a neighbour, an OH₂ bonded to one Ga", "bonds_to_form": ["H121–N144", "Ti133–O113"], "bonds_to_break": ["O120–H121"], "bonds_free_to_break_or_stay": ["Ti133–N144"]}, "outcome": "One saddle was found on the path.", "values": [{"quantity": "barrier, for a later part of the step", "definition": "The energy of the saddle less that of the path's start. In RPBE, another of the path's saddles or minima gives a larger value, which is the one given.", "eV": {"r²SCAN+rVV10": 0.03, "HSE06-D3(BJ)": 0.05, "rev-vdW-DF2": 0.06, "RPBE": 0.43, "ωB97M-V": 0.06}, "agreement": "The slab's 4 methods with dispersion span 0.03 eV.", "zero_point_term_to_add_eV": {"r²SCAN+rVV10": -0.02}}, {"quantity": "saddle's energy from the gas, for a later part of the step", "definition": "The energy of the saddle less that of the reactants apart. It's negative where the saddle lies below the gas's level.", "eV": {"r²SCAN+rVV10": -1.1, "HSE06-D3(BJ)": -0.97, "rev-vdW-DF2": -0.8, "RPBE": 1.11, "ωB97M-V": -1.07}, "agreement": "The slab's 4 methods with dispersion agree on the sign, and span 0.30 eV, or 27% of r²SCAN+rVV10's value. RPBE, without dispersion, has the opposite sign to r²SCAN+rVV10."}, {"quantity": "reverse barrier, for a part of the step, with further reactions", "definition": "The energy of the saddle less that of the path's end. It isn't that of the equation as written, since other bonds have changed too (in the path's end, H119–N153 formed).", "eV": {"r²SCAN+rVV10": 0.45, "HSE06-D3(BJ)": 0.42, "rev-vdW-DF2": 0.39, "RPBE": 0.04, "ωB97M-V": 0.41}, "agreement": "The slab's 4 methods with dispersion span 0.06 eV, or 13% of r²SCAN+rVV10's value.", "zero_point_term_to_add_eV": {"r²SCAN+rVV10": -0.02}}, {"quantity": "largest rise", "definition": "Each method's own largest rise from one state to a later one, between the reactants and the products, among the states that it calculated. In r²SCAN+rVV10 it's from the path's start to the saddle.", "eV": {"r²SCAN+rVV10": 0.03, "HSE06-D3(BJ)": 0.05, "rev-vdW-DF2": 0.06, "RPBE": 1.11, "ωB97M-V": 0.06}, "agreement": "The slab's 4 methods with dispersion span 0.03 eV.", "zero_point_term_to_add_eV": {"r²SCAN+rVV10": -0.02}}, {"quantity": "adsorption energy", "definition": "The energy of the adsorbed complex less that of the reactants apart. It's negative where the gas binds, before it reacts. Only places near the reacting sites were searched.", "eV": {"r²SCAN+rVV10": -0.8, "HSE06-D3(BJ)": -0.79, "rev-vdW-DF2": -0.64, "RPBE": 0.69, "ωB97M-V": -0.82}, "agreement": "The slab's 4 methods with dispersion agree on the sign, and span 0.18 eV, or 22% of r²SCAN+rVV10's value. RPBE, without dispersion, has the opposite sign to r²SCAN+rVV10."}, {"quantity": "reaction energy, with further reactions", "definition": "The energy of the products apart less that of the reactants apart. It's negative where the step releases energy. The surface after was relaxed from this path's end, and may not be in its lowest form. It isn't that of the equation as written, since other bonds have changed too (in the surface after the step, H119–N153 formed).", "eV": {"r²SCAN+rVV10": -2.59, "HSE06-D3(BJ)": -2.51, "rev-vdW-DF2": -2.15, "RPBE": -0.59, "ωB97M-V": -2.74}, "agreement": "The slab's 4 methods with dispersion agree on the sign, and span 0.59 eV, or 23% of r²SCAN+rVV10's value. RPBE, without dispersion, has the same sign as r²SCAN+rVV10."}, {"quantity": "reaction energy before anything leaves, with further reactions", "definition": "The energy of the path's end less that of the reactants apart. It isn't that of the equation as written, since other bonds have changed too (in the path's end, H119–N153 formed).", "eV": {"r²SCAN+rVV10": -1.55, "HSE06-D3(BJ)": -1.39, "rev-vdW-DF2": -1.19, "RPBE": 1.07, "ωB97M-V": -1.48}, "agreement": "The slab's 4 methods with dispersion agree on the sign, and span 0.36 eV, or 23% of r²SCAN+rVV10's value. RPBE, without dispersion, has the opposite sign to r²SCAN+rVV10."}, {"quantity": "desorption energy of what leaves, with further reactions", "definition": "The energy of the products apart less that of the path's end. It includes the surface's relaxation afterwards, and no barrier to it was searched for. It isn't that of the equation as written, since other bonds have changed too (in the surface after the step, H119–N153 formed; in the path's end, H119–N153 formed).", "eV": {"r²SCAN+rVV10": -1.04, "HSE06-D3(BJ)": -1.12, "rev-vdW-DF2": -0.96, "RPBE": -1.66, "ωB97M-V": -1.26}, "agreement": "The slab's 4 methods with dispersion agree on the sign, and span 0.30 eV, or 29% of r²SCAN+rVV10's value. RPBE, without dispersion, has the same sign as r²SCAN+rVV10."}], "notes": ["No rate is given, since the barrier or the vibrations that were calculated don't support one."], "states": {"about": "All of these are r²SCAN+rVV10's, unless a key names another method. An atom's number is its place in the cell, and a bonded neighbour is any atom within about 1.3 times the sum of the covalent radii, which at a saddle can be a mere contact. Energies count from the surface before the step, with any arriving gas far away. An imaginary wavenumber is from DFT's curvature along a direction that the optimiser's model gave, so its size is a lower limit. Stiff vibrations are the harmonic ones above 1300 cm⁻¹, of the atoms around the reacting bonds alone. A slab's gap and edges are those of the whole thin slab at its k-points, surface states and underside included, so they aren't the material's own. Those points omit Γ, so they can overstate even the slab's gap, and serve only to compare states. Where a molecule has no bound empty level, its LUMO is a state of its box. The dipole is the whole cell's, and is positive where its positive end is on top.", "in_order": [{"state": "the surface before the step", "is": "a minimum", "lengths_Å": {"O120–H121": 1.01}, "stiff_vibrations_per_cm": [1535, 1582, 2692, 2864, 2931, 3314], "bonded_neighbours_Å": {"O113": "H114 0.99, H119 1.02, Ga88 1.95", "O120": "H121 1.01, H130 1.01, Ga91 1.94", "H121": "O120 1.01"}, "bader_charges_e": {"O113": -1.27, "O120": -1.28, "H121": 0.66}, "gap_eV": {"r²SCAN+rVV10": 3.03, "HSE06-D3(BJ)": 3.76}, "band_edges_from_the_vacuum_eV": {"r²SCAN+rVV10": {"highest_filled": -6.6, "lowest_empty": -3.56}, "HSE06-D3(BJ)": {"highest_filled": -7.2, "lowest_empty": -3.44}}, "dipole_e_Å": -1.27}, {"state": "the arriving gas", "is": "a molecule of TiC₈H₂₄N₄", "lengths_Å": {"Ti133–N144": 1.91}, "bonded_neighbours_Å": {"Ti133": "N144 1.91, N153 1.91, N162 1.91, N135 1.91", "N144": "C143 1.44, C145 1.45, Ti133 1.91"}, "bader_charges_e": {"Ti133": 2.07, "N144": -1.22}, "homo_lumo_gap_eV": {"r²SCAN+rVV10": 3.46, "HSE06-D3(BJ)": 4.55}}, {"state": "the adsorbed complex", "is": "a minimum off the path, the lowest that was found with the gas whole, which may lie at another site", "energy_eV": -0.8, "lengths_Å": {"Ti133–N144": 1.96, "N144–H128": 2.23, "H150–H132": 2.14}, "stiff_vibrations_per_cm": [1528, 1553, 2826, 2834, 2900, 3036], "bonded_neighbours_Å": {"H128": "O127 0.98", "H132": "O131 0.97", "Ti133": "N153 1.90, N135 1.91, N162 1.91, N144 1.96", "N144": "C143 1.45, C145 1.45, Ti133 1.96", "H150": "C145 1.10"}, "bader_charges_e": {"H128": 0.6, "H132": 0.59, "Ti133": 2.06, "N144": -1.23, "H150": 0.01, "sum over the atoms from the gas": 0.03}, "gap_eV": {"r²SCAN+rVV10": 1.4, "HSE06-D3(BJ)": 2.12}, "dipole_e_Å": -1.14}, {"state": "the path's start", "is": "a minimum", "energy_eV": -1.13, "lengths_Å": {"H121–N144": 1.04, "Ti133–O113": 2.9, "O120–H121": 2.58, "Ti133–N144": 2.14}, "stiff_vibrations_per_cm": [1460, 2923, 3128, 3626, 3643], "bonded_neighbours_Å": {"O113": "H114 0.97, Ga88 1.89", "O120": "H130 0.97, Ga91 1.83", "H121": "N144 1.04", "Ti133": "N153 1.89, N162 1.89, N135 1.92, N144 2.14", "N144": "H121 1.04, C145 1.48, C143 1.48, Ti133 2.14"}, "bader_charges_e": {"O113": -1.28, "O120": -1.26, "H121": 0.49, "Ti133": 2.06, "N144": -1.16, "sum over the atoms from the gas": 0.4}, "gap_eV": {"r²SCAN+rVV10": 2.58, "HSE06-D3(BJ)": 3.31}, "dipole_e_Å": -0.4, "other_bonds_since_the_reactants": "O117–H119 formed, and O113–H119 parted"}, {"state": "the saddle", "is": "a saddle", "energy_eV": -1.1, "lengths_Å": {"H121–N144": 1.04, "Ti133–O113": 2.6, "O120–H121": 2.62, "Ti133–N144": 2.15}, "angles_deg": {"O120–H121–N144": 114, "Ti133–N144–H121": 109, "N144–Ti133–O113": 83}, "imaginary_wavenumber_per_cm": 48, "stiff_vibrations_per_cm": [1475, 3128, 3388, 3575, 3674], "bonded_neighbours_Å": {"O113": "H114 0.98, Ga88 1.89", "O120": "H130 0.97, Ga91 1.83", "H121": "N144 1.04", "Ti133": "N162 1.89, N153 1.91, N135 1.94, N144 2.15", "N144": "H121 1.04, C145 1.48, C143 1.48, Ti133 2.15"}, "bader_charges_e": {"O113": -1.29, "O120": -1.25, "H121": 0.49, "Ti133": 2.07, "N144": -1.15}, "gap_eV": {"r²SCAN+rVV10": 2.3, "HSE06-D3(BJ)": 3.01}, "dipole_e_Å": -0.53, "other_bonds_since_the_reactants": "O117–H119 formed, and O113–H119 parted"}, {"state": "the path's end", "is": "a minimum", "energy_eV": -1.55, "lengths_Å": {"H121–N144": 1.06, "Ti133–O113": 2.16, "O120–H121": 3.05, "Ti133–N144": 2.12}, "stiff_vibrations_per_cm": [1308, 1511, 1551, 2810, 2861, 3169, 3700], "bonded_neighbours_Å": {"O113": "H114 1.00, Ga88 1.95, Ti133 2.16", "O120": "H130 0.97, Ga91 1.83", "H121": "N144 1.06", "Ti133": "N162 1.87, N135 1.97, N144 2.12, N153 2.12, O113 2.16", "N144": "H121 1.06, C145 1.48, C143 1.48, Ti133 2.12"}, "bader_charges_e": {"O113": -1.3, "O120": -1.25, "H121": 0.51, "Ti133": 2.11, "N144": -1.16}, "gap_eV": {"r²SCAN+rVV10": 2.84, "HSE06-D3(BJ)": 3.76}, "dipole_e_Å": -0.24, "other_bonds_since_the_reactants": "H119–N153 formed, and O113–H119 parted"}, {"state": "the surface after the step", "is": "a minimum", "lengths_Å": {"Ti133–O113": 2.17}, "stiff_vibrations_per_cm": [1511, 3028, 3496, 3581], "bonded_neighbours_Å": {"O113": "H114 0.97, Ga88 1.88, Ti133 2.17", "O120": "H130 0.98, Ga91 1.89, Ti133 2.11", "Ti133": "N162 1.92, N135 1.93, N153 2.22, O115 2.11, O120 2.11, O113 2.17"}, "bader_charges_e": {"O113": -1.29, "O120": -1.28, "Ti133": 2.21}, "gap_eV": {"r²SCAN+rVV10": 2.39, "HSE06-D3(BJ)": 3.13}, "band_edges_from_the_vacuum_eV": {"r²SCAN+rVV10": {"highest_filled": -4.99, "lowest_empty": -2.6}, "HSE06-D3(BJ)": {"highest_filled": -5.58, "lowest_empty": -2.45}}, "dipole_e_Å": -0.69, "other_bonds_since_the_reactants": "O115–Ti133, H119–N153 and O120–Ti133 formed, and O113–H119 parted"}, {"state": "the leaving gas", "is": "a molecule of C₂H₇N", "lengths_Å": {"H121–N144": 1.01}, "stiff_vibrations_per_cm": [1477, 3515], "bonded_neighbours_Å": {"H121": "N144 1.01", "N144": "H121 1.01, C145 1.45, C143 1.45"}, "bader_charges_e": {"H121": 0.34, "N144": -1.03}, "homo_lumo_gap_eV": {"r²SCAN+rVV10": 5.14, "HSE06-D3(BJ)": 5.59}}]}, "structures": {"about": "Positions in Å of the reacting groups and the atoms that hold them, with the vacuum along +z. The slab is periodic in its plane, so two bonded atoms may be printed a cell apart. The minima and saddles are r²SCAN+rVV10's.", "the path's start": "Ga88 1.85 3.16 15.43; Ga91 4.61 4.77 15.42; O113 2.05 2.89 17.29; H114 1.25 2.42 17.58; H119 3.41 1.82 17.41; O120 4.72 4.76 17.24; H121 2.55 5.39 18.49; H130 5.49 5.29 17.47; Ti133 2.41 3.27 20.14; C134 3.75 3.82 22.74; N135 2.50 3.71 22.02; C136 1.38 3.88 22.92; H137 3.84 4.80 23.23; H138 3.81 3.06 23.53; H139 4.60 3.69 22.08; H140 1.37 3.10 23.69; H141 0.43 3.85 22.39; H142 1.44 4.85 23.45; C143 3.89 5.86 19.96; N144 2.59 5.31 19.53; C145 1.51 6.19 20.02; H146 3.86 6.04 21.03; H147 4.69 5.15 19.74; H148 4.11 6.78 19.42; H149 0.56 5.92 19.56; H150 1.72 7.23 19.76; H151 1.44 6.10 21.11; C152 3.93 0.97 20.90; N153 3.93 2.15 20.06; C154 5.26 2.52 19.63; H155 2.95 0.82 21.37; H156 4.68 1.06 21.70; H157 4.17 0.08 20.31; H158 5.21 3.30 18.87; H159 5.88 2.86 20.48; H160 5.77 1.65 19.19; C161 -0.51 3.12 20.17; N162 0.74 2.40 20.04; C163 0.52 0.96 20.06; H164 -0.35 4.20 20.16; H165 -1.18 2.87 19.34; H166 -1.03 2.86 21.10; H167 1.43 0.42 19.79; H168 0.18 0.63 21.06; H169 -0.24 0.70 19.32", "the saddle": "Ga88 1.84 3.17 15.47; Ga91 4.61 4.78 15.42; O113 1.92 2.99 17.35; H114 1.12 2.48 17.57; H119 3.66 1.63 17.63; O120 4.69 4.77 17.24; H121 2.46 5.41 18.45; H130 5.47 5.29 17.50; Ti133 2.27 3.18 19.92; C134 3.63 3.68 22.53; N135 2.38 3.52 21.83; C136 1.29 3.59 22.77; H137 3.66 4.63 23.09; H138 3.77 2.88 23.28; H139 4.48 3.66 21.86; H140 1.36 2.79 23.53; H141 0.32 3.49 22.28; H142 1.29 4.54 23.32; C143 3.77 5.81 19.96; N144 2.48 5.27 19.48; C145 1.38 6.11 20.01; H146 3.71 5.96 21.04; H147 4.58 5.13 19.73; H148 3.97 6.76 19.46; H149 0.45 5.87 19.50; H150 1.60 7.17 19.83; H151 1.28 5.94 21.08; C152 3.81 0.85 20.62; N153 3.82 2.07 19.84; C154 5.18 2.51 19.57; H155 2.81 0.62 20.99; H156 4.49 0.93 21.48; H157 4.15 -0.01 20.01; H158 5.19 3.31 18.82; H159 5.69 2.85 20.48; H160 5.77 1.67 19.18; C161 -0.66 3.10 20.06; N162 0.57 2.35 19.92; C163 0.33 0.92 20.02; H164 -0.48 4.18 20.05; H165 -1.36 2.86 19.25; H166 -1.16 2.86 21.01; H167 1.19 0.35 19.68; H168 0.09 0.63 21.06; H169 -0.51 0.65 19.37", "the path's end": "Ga88 1.83 3.17 15.48; Ga91 4.60 4.76 15.44; O113 1.58 3.04 17.41; H114 0.67 2.64 17.42; H119 3.76 1.86 18.31; O120 4.61 4.74 17.27; H121 1.84 5.50 18.30; H130 5.42 5.20 17.55; Ti133 1.81 3.21 19.54; C134 3.18 4.09 22.16; N135 2.12 3.36 21.48; C136 1.31 2.75 22.52; H137 2.76 4.91 22.76; H138 3.73 3.44 22.85; H139 3.90 4.52 21.46; H140 1.93 2.12 23.18; H141 0.52 2.12 22.10; H142 0.84 3.51 23.16; C143 3.11 6.10 19.71; N144 1.92 5.31 19.33; C145 0.71 5.97 19.86; H146 3.09 6.33 20.78; H147 4.02 5.56 19.45; H148 3.11 7.02 19.14; H149 -0.16 5.63 19.31; H150 0.79 7.05 19.71; H151 0.61 5.77 20.93; C152 3.41 0.65 19.90; N153 3.55 2.01 19.34; C154 4.81 2.61 19.83; H155 2.68 0.09 19.31; H156 3.10 0.71 20.94; H157 4.37 0.13 19.83; H158 4.92 3.61 19.42; H159 4.81 2.62 20.92; H160 5.65 2.01 19.48; C161 -1.07 3.03 20.25; N162 0.15 2.40 19.82; C163 0.03 0.95 19.74; H164 -0.93 4.09 20.45; H165 -1.86 2.92 19.49; H166 -1.44 2.56 21.18; H167 0.77 0.53 19.07; H168 0.12 0.50 20.74; H169 -0.95 0.69 19.32"}, "notes_on_the_results": {"doubts": ["At the path's start O120–H121 parted already. No saddle was located for that, and one may lie higher.", "What leaves is still bonded at the path's end (Ti133–N144), yet its leaving costs little or nothing. The surface's rearrangement afterwards probably hides that cost, so the desorption energy and the largest rise may be far too low.", "By the path's start, O113–H119 parted too. The equation doesn't show that, and the energies include it.", "By the path's end, H119–N153 formed too. The equation doesn't show that, and the energies include it.", "At the saddle none of the step's own bonds is clearly forming or breaking: each is either well beyond a bond's length or little changed by the unstable mode, in which H119 moves most. So it's either a very loose saddle or that of another motion on the way, such as a group's turning. Values that rest on it are this path's, and a better path may lie lower.", "The barrier counts from the path's start, in which a bond has already changed, and which lies 0.32 eV below the whole adsorbed gas."]}, "run_times": ["search for the step's paths with the learned potential PET-MAD and D3(BJ), 2 runs (169 atoms): 9,664 to 10,010 s each on 16 vCPUs (AMD EPYC, Intel Xeon).", "first guesses at the step's saddles with the learned potential PET-MAD and D3(BJ), 2 runs (169 atoms): 766 to 1,031 s each on 16 vCPUs (AMD EPYC, Intel Xeon).", "searches for saddles and their ends with a learned potential, and not DFT, 6 runs (169 atoms): 45 to 365 s each on one shared H100.", "turning groups about their bonds, with no energies, 2 runs: 4 s each on 4 vCPUs (AMD EPYC, Intel Xeon).", "relaxations with a learned potential, and not DFT, 3 runs (159 to 169 atoms): 23 to 73 s each on one shared H100.", "checks of the proposed structures with the learned potential PET-MAD and D3(BJ), 3 runs (169 atoms): 155 to 513 s each on 8 vCPUs (AMD EPYC, Intel Xeon).", "r²SCAN+rVV10 relaxation in our DFT code, with the learned potential PET-MAD choosing the steps, 14 runs (132 to 169 atoms): 56 to 994 s each on 16 vCPUs (AMD EPYC, Intel Xeon).", "r²SCAN+rVV10 single point in our DFT code, with a search for lower electronic states, 17 runs (132 to 169 atoms): 211 to 871 s each on 16 vCPUs (AMD EPYC, AMD EPYC 9755, Intel Xeon, Intel Xeon 6975P-C, Intel Xeon Platinum 8488C).", "r²SCAN+rVV10 relaxation of a molecule in our DFT code, with the learned potential PET-MAD choosing the steps (37 atoms): 52 s on 16 vCPUs (AMD EPYC).", "r²SCAN+rVV10 single point of a molecule in our DFT code, with a search for lower electronic states (37 atoms): 44 s on 16 vCPUs (AMD EPYC).", "r²SCAN+rVV10 search for saddles and their ends in our DFT code, with the learned potential PET-MAD choosing the steps, 2 runs (169 atoms): 9,202 to 16,692 s each on 16 vCPUs (AMD EPYC, Intel Xeon).", "search for the lowest product with the learned potential PET-MAD and D3(BJ) (169 atoms): 1,388 s on 16 vCPUs (AMD EPYC).", "r²SCAN+rVV10 relaxation of a molecule in our DFT code, with the learned potential PET-MAD choosing the steps, 3 runs (10 atoms): 26 to 35 s each on 8 vCPUs (AMD EPYC, Intel Xeon).", "r²SCAN+rVV10 single point of a molecule in our DFT code, with a search for lower electronic states, 3 runs (10 atoms): 25 to 41 s each on 8 vCPUs (AMD EPYC, Intel Xeon).", "rev-vdW-DF2 single point of a molecule in our DFT code, with a search for lower electronic states (37 atoms): 24 s on 16 vCPUs (AMD EPYC).", "RPBE single point of a molecule in our DFT code, with a search for lower electronic states (37 atoms): 13 s on 16 vCPUs (AMD EPYC).", "HSE06-D3(BJ) single point of a molecule in our DFT code, with a search for lower electronic states (37 atoms): 13 s on one H200.", "ωB97M-V single point of a molecule in our DFT code, with a search for lower electronic states (37 atoms): 21 s on one H200.", "rev-vdW-DF2 single point of a molecule in our DFT code, with a search for lower electronic states, 2 runs (10 atoms): 18 to 30 s each on 8 vCPUs (AMD EPYC 9755, Intel Xeon).", "RPBE single point of a molecule in our DFT code, with a search for lower electronic states, 2 runs (10 atoms): 11 to 12 s each on 8 vCPUs (AMD EPYC 9755, Intel Xeon).", "HSE06-D3(BJ) single point of a molecule in our DFT code, with a search for lower electronic states, 2 runs (10 atoms): 22 to 37 s each on 8 vCPUs (Intel Xeon).", "ωB97M-V single point of a molecule in our DFT code, with a search for lower electronic states, 2 runs (10 atoms): 62 to 93 s each on 8 vCPUs (Intel Xeon).", "rev-vdW-DF2 single point in our DFT code, with a search for lower electronic states, 4 runs (132 to 169 atoms): 174 to 332 s each on 16 vCPUs (Intel Xeon).", "RPBE single point in our DFT code, with a search for lower electronic states, 4 runs (132 to 169 atoms): 93 to 356 s each on 16 vCPUs (AMD EPYC, Intel Xeon, Intel Xeon 6975P-C).", "HSE06-D3(BJ) single point in our DFT code, with a search for lower electronic states (132 atoms): 2,872 s on 16 vCPUs (Intel Xeon).", "ωB97M-V single point in our DFT code, with a search for lower electronic states, 4 runs (132 to 169 atoms): 73 to 88 s each on one H100.", "HSE06-D3(BJ) single point in our DFT code, with a search for lower electronic states, 3 runs (159 to 169 atoms): 29 to 36 s each on one H100.", "r²SCAN+rVV10 force constants by finite differences in our DFT code, 11 runs (37 to 169 atoms): 341 to 3,762 s each on 16 vCPUs (AMD EPYC, Intel Xeon, Intel Xeon 6975P-C, Intel Xeon Platinum 8488C).", "r²SCAN+rVV10 force constants by finite differences in our DFT code, 2 runs (10 atoms): 127 to 260 s each on 8 vCPUs (AMD EPYC 9755, Intel Xeon).", "rev-vdW-DF2 single points on 4 structures in our DFT code, with a search for lower electronic states (169 atoms): 1,661 s on 16 vCPUs (Intel Xeon).", "RPBE single points on 4 structures in our DFT code, with a search for lower electronic states (169 atoms): 689 s on 16 vCPUs (Intel Xeon 6975P-C).", "HSE06-D3(BJ) single points on 4 structures in our DFT code, with a search for lower electronic states (169 atoms): 125 s on one H100.", "ωB97M-V single points on 4 structures in our DFT code, with a search for lower electronic states (169 atoms): 395 s on one H100."]}